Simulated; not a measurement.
{"formula": "Ce2AlVO6", "space_group": "P2_1/c", "property": "electric field gradients and quadrupole couplings", "method": {"name": "r²SCAN+U (U = 1 eV on Ce and 1 eV on V)", "program": "dft", "known_error": "In our tests on 74 crystals, none a known magnet or with a U, 83 quadrupole couplings lay typically 10% from the measured ones, but small ones can be far off, and in four salts with nearly degenerate d orbitals Fe's Mössbauer splittings were mostly 1.6 to 3 times too large."}, "notes": ["The gradients are for atoms at rest. Vzz is the tensor's principal value of largest size. A coupling is the size of eQVzz/h, for the isotope's tabulated quadrupole moment Q (Stone, IAEA, INDC(NDS)-0833, 2021). A site's number counts its element's sites in the structure's order.", "Spin–orbit coupling is left out, which can move the gradients at and beside Ce. In our tests it moved some heavy elements' by next to nothing, and Bi's in Bi₂Se₃ by over half.", "The gradients are those of the magnetic state, whose order, uneven filling of the orbitals or slight distortion can give a site a gradient or an asymmetry that the structure's symmetry forbids. Where it makes a site's atoms differ, the largest is given. An NQR line leaves out the hyperfine field of that order, which would split it.", "The remaining notes are on the crystal's structure and ground state.", "In our tests on oxides, the gap in r²SCAN with a U missed measured ones by 0.5 eV on average, and was about as often too wide as too narrow.", "r²SCAN+U can choose the wrong magnetic order, or give one to a crystal that really has none."], "caution": "Some of these results are doubtful; see the notes after them.", "structure": {"cell": {"a": 5.449, "b": 5.483, "c": 9.367, "beta": 125.27}, "sites": [["Ce", "4e", 0.2451, 0.0235, 0.7508], ["Al", "2a", 0, 0, 0], ["V", "2d", 0.5, 0, 0.5], ["O", "4e", 0.1835, 0.2249, 0.4663], ["O", "4e", 0.2301, 0.7111, 0.4628], ["O", "4e", 0.3106, 0.0089, 0.2448]], "relaxed_in": "r²SCAN+U (U = 1 eV on Ce and 1 eV on V)", "starting_structure": "a calculated one from the Alexandria database"}, "values": {"sites": {"Ce": {"Vzz_1e21_V_per_m2": null}, "Al": {"Vzz_1e21_V_per_m2": -0.96, "asymmetry": 0.68, "Vzz_axis": "towards a neighbouring O", "isotope": "27Al", "quadrupole_coupling_size_MHz": 3.42, "highest_NQR_line_MHz": 0.953}, "V": {"Vzz_1e21_V_per_m2": -8.38, "asymmetry": 0.07, "isotope": "51V", "quadrupole_coupling_size_MHz": 10.5, "highest_NQR_line_MHz": 2.26}, "O1": {"Vzz_1e21_V_per_m2": -2.4, "asymmetry": 0.91, "isotope": "17O", "quadrupole_coupling_size_MHz": 1.49, "highest_NQR_line_MHz": 0.4}, "O2": {"Vzz_1e21_V_per_m2": 2.43, "asymmetry": 0.67, "isotope": "17O", "quadrupole_coupling_size_MHz": 1.51, "highest_NQR_line_MHz": 0.421}, "O3": {"Vzz_1e21_V_per_m2": 2.2, "asymmetry": 0.89, "isotope": "17O", "quadrupole_coupling_size_MHz": 1.36, "highest_NQR_line_MHz": 0.366}}}, "ground_state": {"method": "r²SCAN+U", "program": "dft", "energy_above_hull_meV_per_atom": 11, "magnetic_order": "ferromagnetic", "kind_of_order_is_decided_in_this_method": false}, "notes_on_the_results": {"notes": ["In 10²¹ V/m², Vzz comes out as −9.77 (asymmetry 0.58) at Ce. That isn't given as a value, since the f shell may be partly filled, and this calculation can't be relied on for which of its orbitals are filled.", "By Löwdin's projections, Al's p orbital along the axis of Vzz holds 0.47 electrons, and the two across it 0.46 each on average. These counts move charge from anions to cations, so they compare only between sites with like neighbours, and to about 0.03 electron. In our tests an imbalance of under 0.2 electron followed the gradient poorly.", "Where the asymmetry is near 1, Vzz's sign and axis say little.", "The remaining notes are on the crystal's structure and ground state.", "The magnetic order is undecided, since the lowest states are too close to rank with confidence.", "The gap depends on the order: in r²SCAN+U and on the same k-points, another state, with opposed spins and no net moment, has a gap that is 0.17 eV wider.", "The electrons with a U may settle in several states, and this is the lowest that a search found in this cell."]}, "run_times": {"this_property": ["r²SCAN+U single point with electric field gradients (20 atoms, 192 k-points, spin-polarised): 31 s on 16 vCPUs (AMD EPYC).", "r²SCAN+U single point (20 atoms, 192 k-points, spin-polarised): 33 s on 16 vCPUs (AMD EPYC).", "Together these used 17 vCPU-minutes."]}}